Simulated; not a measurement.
{"formula": "PuNi2", "space_group": "Fd-3m", "property": "a calculation that gave no result", "of": {"calculation": "a slab", "settings": {"faces": 3, "most_electrons": 2100, "hybrid_electrons": 1200, "states": true, "thickness": 12, "hybrid": false}, "face": "(1 1 1)", "cut": "1 of 2"}, "method": {"name": "a slab, for the crystal as relaxed in r²SCAN", "program": "dft"}, "notes": ["The remaining notes are on the crystal's structure and ground state.", "A partly filled 5f shell has several states in r²SCAN, and a calculation can end in one that is up to 0.1 eV per atom above the lowest, with another gap and another ranking of the magnetic orders. In our tests, r²SCAN's volumes for metals with moments on plutonium ran from 6% too small to 10% too large.", "The ground state's moments on plutonium are the spins alone, without the orbital moments that spin–orbit coupling brings. The real moments on plutonium, and their order, may be quite different, and in many such metals they vanish.", "DFT can miss strong correlation in the 5f bands of plutonium, so the real states at the Fermi level may be quite different.", "r²SCAN can give a metal moments that are too large, or that the real one lacks, and can choose the wrong order."], "caution": "The crystal's structure or ground state is in some doubt; see the notes after the results.", "structure": {"origin_choice": 2, "cell": {"a": 7.092}, "sites": [["Pu", "8a", 0.125, 0.125, 0.125], ["Ni", "16d", 0.5, 0.5, 0.5]], "relaxed_in": "r²SCAN", "starting_structure": "a measured one from the Crystallography Open Database"}, "ground_state": {"method": "r²SCAN", "program": "dft", "energy_above_hull_meV_per_atom": 0, "magnetic_order": "antiferromagnetic"}, "notes_on_the_results": {"notes": ["The slab of (1 1 1) gave no values. A run needed more time or memory than it was given.", "The remaining notes are on the crystal's structure and ground state.", "Learned potentials relaxed some other structures of this formula and put them higher, and DFT didn't calculate them, so one may still be lower.", "Relaxing the crystal in its magnetic order failed or led to another order, so its structure is not its own minimum.", "Spin–orbit coupling takes the ground state's density of states at the Fermi level from 0.51 to 0.80 per eV per atom. So large a change may come from a sharp peak, and is then unreliable."]}, "run_times": {"this_calculation": ["The learned potential PET-OMat, first guess at the structure, which DFT may not use (12 atoms): 15 s on 4 vCPUs (Intel Xeon).", "The learned potential PET-OMat, screening and relaxations of candidate slabs, 3 runs (at most 96 atoms): from 51 s (1 face) to 2.4 min (7 faces) on 16 vCPUs (AMD EPYC), summing to 4.5 min.", "r²SCAN relaxation in a fixed cell, with its SCF unconverged, 9 runs (spin-polarised, cell with vacuum): from 34 min (36 atoms, 40 k-points) to 3.5 h (60 atoms, 20 k-points) on 16 vCPUs (AMD EPYC), summing to 15 h.", "r²SCAN relaxation in a fixed cell, out of memory, 4 runs (spin-polarised, cell with vacuum): from 5 s (48 atoms, 36 k-points) to 15 s (60 atoms, 20 k-points) on 32 vCPUs (AMD EPYC), summing to 33 s.", "r²SCAN relaxation in a fixed cell, unfinished (36 atoms, 40 k-points, spin-polarised, cell with vacuum): 5.0 h on 32 vCPUs (AMD EPYC).", "r²SCAN relaxation in a fixed cell, 2 runs (spin-polarised, cell with vacuum): 26 min (24 atoms, 64 k-points, 5 steps) and 3.4 h (48 atoms, 32 k-points, 7 steps) on 16 vCPUs (AMD EPYC).", "r²SCAN single point, 2 runs (24 atoms, spin-polarised): 11 min (660 k-points) and 13 min (121 k-points, cell with vacuum) on 16 vCPUs (AMD EPYC).", "r²SCAN single point, 2 runs (spin-polarised): 4.3 min (12 atoms, 1,210 k-points) and 50 min (48 atoms, 66 k-points, cell with vacuum) on 32 vCPUs (AMD EPYC).", "r²SCAN single point, with its SCF unconverged, 2 runs (spin-polarised): 3.9 min (12 atoms, 1,210 k-points) and 20 min (24 atoms, 660 k-points) on 16 vCPUs (AMD EPYC).", "r²SCAN single point, out of memory (24 atoms, 660 k-points, spin-polarised): 5 s on 32 vCPUs (AMD EPYC).", "Together these used 498 vCPU-hours."]}}